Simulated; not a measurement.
{"formula": "CuAs2O4", "space_group": "P4_2/mbc", "property": "the elastic constants, and the bulk, shear and Young's moduli", "method": {"name": "small strains, starting from the crystal as relaxed in revPBE+D3", "program": "our DFT code", "run_in": "revPBE+D3", "as_run": ["Our DFT code strained the relaxed crystal, in revPBE+D3."], "by_quantity": ["bulk modulus: revPBE+D3, Hill's mean"], "in_general": "The cell is strained slightly along each independent direction, its atoms are relaxed, and the elastic constants are read from the stresses, in the ground state's own method and magnetic order. The moduli are Hill's means for a dense polycrystal at 0 K. They say how a perfect crystal gives at first, and nothing of when it yields or breaks. Our DFT code, VASP or ABINIT gives the forces and stresses, and our own scripts fit the constants to them. Outside our DFT code they also relax the atoms, and they correct VASP's stress for its cutoff."}, "notes": ["Our DFT code strained the relaxed crystal, in revPBE+D3."], "caution": "Some of these results are doubtful; see the notes after them.", "structure": {"cell": {"a": 8.63, "c": 5.607}, "sites": [["Cu", "4d", 0, 0.5, 0.25], ["As", "8h", 0.1594, 0.2002, 0], ["O", "8g", 0.2006, 0.7006, 0.25], ["O", "8h", 0.1279, 0.4055, 0]], "relaxed_in": "revPBE+D3", "starting_structure": "a measured one from the Crystallography Open Database"}, "values": {"bulk_modulus_in_GPa": 36, "shear_modulus_in_GPa": 10, "Young's_modulus_in_GPa": 26}, "notes_on_the_results": {"notes": ["Elastic constants in GPa (atoms relaxed under strains of about 1%, x along a and y in the plane of a and b): C₁₁ = 35.0, C₁₂ = 32.5, C₁₃ = 18.7, C₃₃ = 141, C₄₄ = 2.9, C₆₆ = 26.9.", "A polycrystal, by Hill's mean: bulk modulus 35.5 GPa, shear modulus 9.6 GPa, Young's modulus 26.3 GPa, Poisson's ratio 0.38. The crystal is so anisotropic that the mean is only a rough guide, since Reuss's and Voigt's bounds put the shear modulus between 3.2 and 15.9 GPa."]}, "run_times": {"this_calculation": ["Our DFT code, revPBE+D3 relaxation in a fixed cell for the elastic constants, 5 runs (28 atoms, 128 k-points, spin-polarised): from 14 s (1 step) to 2.4 min (7 steps) on 16 vCPUs, summing to 6.2 min.", "Our DFT code, revPBE+D3 single point for the elastic constants (28 atoms, 128 k-points, spin-polarised): 18 s on 16 vCPUs (AMD EPYC).", "Together these used 1.7 vCPU-hours."]}}